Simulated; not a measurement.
{"formula": "La2Cr2C2N", "space_group": "C2/m", "property": "relaxed structure and formation energy", "method": {"name": "r²SCAN", "program": "dft", "known_error": "On magnetic metals in our tests, it missed measured formation enthalpies by 0.08 eV per atom and volumes by 2% on average. Its competing phases and elements may have used any of our builds. Put on one zero, their energies agreed within 0.13 meV per atom in nine of ten, but about one magnetic run in fifty ended in another state."}, "notes": ["A learned potential took the relaxation's first steps, and DFT finished it. No distortion of lower symmetry was looked for, except any that an order of spins or orbitals brings, so the crystal may be unstable against one.", "The hull is built from a list of measured and predicted phases of these elements, in the same method. Most of those were relaxed by a learned potential and then loosely by DFT, which in a few left the potential's cell as it was.", "In our tests the cohesive energies of 22 transition metals missed by 0.4 eV per atom on average, and a compound carries its elements' errors in proportion.", "The states at the Fermi level are averaged over about 0.1 eV.", "Our list of phases has no other structure of this formula, so none was compared.", "r²SCAN can give a metal moments that are too large, or that the real one lacks, and can choose the wrong order.", "r²SCAN puts the magnetic metals Cr, Fe and Co too low in energy beside many of their compounds, so this crystal's energy above the hull may be too high."], "values": {"formation_energy_eV_per_atom": -0.487, "energy_above_hull_meV_per_atom": 99, "cohesive_energy_eV_per_atom": 5.47, "band_gap_eV": 0.0, "states_at_fermi_level_per_eV_per_atom": 0.52, "unenhanced_sommerfeld_coefficient_mJ_per_K2_per_mol_of_atoms": 1.23, "density_g_per_cm3": 6.88, "volume_Å3_per_atom": 14.47, "magnetic_order": "antiferromagnetic", "kind_of_order_is_decided_in_this_method": true, "net_moment_μB_per_formula_unit": 0.0, "dimensions_of_bonding": 3, "is_polar": false, "nearest_neighbours_Å": {"Cr–N": 1.86, "Cr–C": 2.0, "La–N": 2.57}, "neighbours": {"La": "2 N at 2.57 Å (84° apart), 5 C (1 at 2.83, 2 at 2.97 and 2 at 3.09 Å), 6 Cr at 3.16 to 3.37 Å and 5 La (1 at 3.27, 2 at 3.43 and 2 at 3.61 Å) [1 more C at 3.72 Å]", "Cr": "1 N at 1.86 Å, 3 C (2 at 2.00 and 1 at 2.06 Å), 2 Cr at 2.53 Å and 6 La at 3.16 to 3.37 Å [CrNC₃ tetrahedron, angles 103 to 118°]", "C": "3 Cr (2 at 2.00 and 1 at 2.06 Å) and 5 La (1 at 2.83, 2 at 2.97 and 2 at 3.09 Å)", "N": "2 Cr at 1.86 Å (180° apart) and 4 La at 2.57 Å"}, "lowest_mixture_of_other_formulas": [{"formula": "La3Cr2C6", "space_group": "P6_3/m", "share_of_atoms": 0.524, "formation_energy_eV_per_atom": -0.283, "structure_is_by_analogy": true}, {"formula": "LaN", "space_group": "I4mm", "share_of_atoms": 0.286, "formation_energy_eV_per_atom": -1.531, "structure_is_from": "our own calculations"}, {"formula": "Cr", "share_of_atoms": 0.191}], "energy_above_that_mixture_meV_per_atom": 99}, "structure": {"cell": {"a": 10.563, "b": 3.429, "c": 6.615, "beta": 122.31}, "sites": [["La", "4i", 0.4277, 0, 0.6657], ["Cr", "4i", 0.1975, 0, 0.0771], ["C", "4i", 0.1992, 0, 0.7672], ["N", "2a", 0, 0, 0]], "relaxed_in": "r²SCAN", "before_relaxation": {"source": "a calculated one from the Alexandria database", "space_group": "C2/m", "cell": {"a": 10.487, "b": 3.397, "c": 6.658, "beta": 122.39}, "sites": [["La", "4i", 0.4292, 0, 0.6645], ["Cr", "4i", 0.1976, 0, 0.0766], ["C", "4i", 0.1947, 0, 0.7659], ["N", "2a", 0, 0, 0]]}}, "notes_on_the_results": {"notes": ["Through its 5 C and 2 N, La shares faces with 3 La, edges with 5 La and 6 Cr, and corners with 6 La and 7 Cr. Through its 3 C and 1 N, Cr shares edges with 6 La and 2 Cr, and corners with 7 La and 3 Cr (Cr–C/N–Cr 118 to 180°).", "The formation energy is relative to double hcp La, antiferromagnetic bcc Cr, graphite and N₂ molecules.", "The LaN in the mixture lies 12 meV per atom below a measured form, which is in space group Fm-3m (COD 1537959)."]}, "run_times": {"relaxation_and_ground_state": ["The learned potential PET-OMat, first guess at the structure, which DFT may not use (7 atoms): 8 s on 4 vCPUs (AMD EPYC).", "r²SCAN single point, 3 runs (7 atoms): from 14 s (450 k-points, light settings) to 17 s (108 k-points, spin-polarised) on 4 vCPUs (AMD EPYC), summing to 46 s.", "r²SCAN single point, 30 runs (spin-polarised): from 8 s (7 atoms, 450 k-points, light settings) to 30 s (14 atoms, 576 k-points) on 16 vCPUs, summing to 8.3 min.", "r²SCAN relaxation, 14 runs (spin-polarised): from 22 s (7 atoms, 384 k-points, 8 steps) to 41 s (7 atoms, 384 k-points, 11 steps) on 16 vCPUs (AMD EPYC), summing to 6.8 min.", "r²SCAN single point with band energies (14 atoms, 540 k-points, bands at 314 k-points, spin-polarised): 62 s on 16 vCPUs (AMD EPYC).", "Together these used 4.4 vCPU-hours."]}}